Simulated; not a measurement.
{"formula": "Rh6Zn5Si", "space_group": "Immm", "property": "surface energy and work function", "of": {"face": "(0 0 1)", "termination": "Zn, with Rh2Zn at 0.17 Å beneath it as cut"}, "method": {"name": "r²SCAN on a slab", "program": "dft", "known_error": "In our r²SCAN tests, work functions were 0.2 eV too low on average and up to 0.7 (37 faces of 16 crystals), and five elements' mean surface energies within 21% of measurement; compounds' are untested."}, "notes": ["The surface stress is rough: in our test on one face of a metal, it went from 0.8 to 1.9 N/m with the mesh and the thickness.", "The cut breaks 32.0 Rh–Zn (2.57 to 2.62 Å), 16.0 Rh–Rh (3.08 Å) and 16.0 Zn–Zn (2.89 Å) bonds per nm², for the two new faces together.", "The slab is bare and stoichiometric. A learned potential (PET-OMat) chose its cut and starting positions, from which r²SCAN relaxed it. A reconstruction may have been missed, and no other thickness was tried."], "structure": {"cell": {"a": 4.191, "b": 5.974, "c": 12.57}, "sites": [["Rh", "4g", 0, 0.2652, 0], ["Rh", "8l", 0, 0.2418, 0.3397], ["Zn", "2b", 0, 0.5, 0.5], ["Zn", "4i", 0, 0, 0.1657], ["Zn", "4j", 0.5, 0, 0.3244], ["Si", "2c", 0.5, 0.5, 0]], "relaxed_in": "r²SCAN", "starting_structure": "a guess, made by putting other elements into another crystal's structure, and relaxing or resizing it with learned potentials", "slab": {"atoms": 24, "thickness_A": 12.6, "surface_cell": {"a": 4.19, "b": 5.97, "gamma": 90.0}}}, "values": {"surface_energy_J_per_m2": 1.83, "work_function_eV": 4.72, "tensile_surface_stress_averaged_over_directions_N_per_m": 2.1, "outer_atoms_move_out_from_slab_middle_A": {"Zn": 0.08}}, "ground_state": {"method": "r²SCAN", "program": "dft", "energy_above_hull_meV_per_atom": 0, "magnetic_order": "none"}, "run_times": {"this_property": ["The learned potential PET-OMat, first guess at the structure, which DFT may not use (12 atoms): 8 s on 4 vCPUs (AMD EPYC).", "The learned potential PET-OMat, screening and relaxations of candidate slabs, 3 runs (at most 112 atoms): from 18 s (1 face) to 3.6 min (15 faces) on 16 vCPUs (AMD EPYC), summing to 4.8 min.", "r²SCAN relaxation in a fixed cell, 4 runs (cell with vacuum): from 17 s (24 atoms, 63 k-points, 4 steps) to 63 s (48 atoms, 27 k-points, 5 steps) on 16 vCPUs, summing to 2.2 min.", "r²SCAN single point, 8 runs: from 15 s (24 atoms, 130 k-points, cell with vacuum) to 3.0 min (24 atoms, 104 k-points, cell with vacuum) on 16 vCPUs, summing to 9.4 min.", "Together these used 4.4 vCPU-hours.", "These runs were for 4 cuts of its faces together."]}}